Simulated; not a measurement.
{"formula": "C19H16FeOS", "space_group": "P1", "property": "electric field gradients and quadrupole couplings", "method": {"name": "r²SCAN+rVV10", "program": "dft", "known_error": "In our tests on 74 crystals, 83 quadrupole couplings of various elements lay typically 10% from the measured ones, and within 25% four times in five, though small ones can be far off."}, "notes": ["The gradients are for atoms at rest. Vzz is the tensor's principal value of largest size. A coupling is the size of eQVzz/h, for the isotope's tabulated quadrupole moment Q (Stone, IAEA, INDC(NDS)-0833, 2021). A site's number counts its element's sites in the structure's order.", "Our tests had no ²H. Where water or a CH₃, NH₃ or NH₄ group turns, a measured coupling is an average, and can be far smaller.", "The remaining notes are on the crystal's structure and ground state.", "In a crystal of molecules, the gap in r²SCAN+rVV10 was typically 35 to 45% narrower than by G₀W₀ in our tests."], "structure": {"cell": {"a": 7.379, "b": 9.562, "c": 11.251, "alpha": 96.63, "beta": 103.26, "gamma": 109.25}, "sites": [["Fe", "1a", -0.0061, -0.0018, -0.0028], ["Fe", "1a", 0.287, 0.5421, 0.5981], ["H", "1a", 0.0506, 0.6987, 0.6554], ["H", "1a", 0.0943, 0.3533, 0.3637], ["H", "1a", 0.1308, 0.2775, 0.1582], ["H", "1a", 0.1517, 0.2773, 0.6859], ["H", "1a", 0.1372, 0.6497, 0.3925], ["H", "1a", 0.1661, 0.7332, 0.075], ["H", "1a", 0.1821, 0.9724, 0.6544], ["H", "1a", 0.2068, 0.6147, 0.181], ["H", "1a", 0.3113, 0.2043, 0.9357], ["H", "1a", 0.3328, 0.936, 0.9781], ["H", "1a", 0.4014, 0.7903, 0.1912], ["H", "1a", 0.4133, 0.7672, 0.8154], ["H", "1a", 0.4366, 0.3378, 0.4945], ["H", "1a", 0.4777, 0.1524, 0.1467], ["H", "1a", 0.5043, 0.8143, 0.5451], ["H", "1a", 0.4919, 0.603, 0.2744], ["H", "1a", 0.5446, 0.0653, 0.7514], ["H", "1a", 0.6268, 0.4131, 0.7109], ["H", "1a", 0.6144, 0.8509, 0.0247], ["H", "1a", 0.6913, 0.6228, 0.61], ["H", "1a", 0.7197, 0.8506, 0.7644], ["H", "1a", 0.7608, 0.5098, 0.3441], ["H", "1a", 0.7231, 0.8498, 0.4057], ["H", "1a", 0.7825, 0.1486, 0.6262], ["H", "1a", 0.7386, 0.15, 0.0233], ["H", "1a", 0.9218, 0.4234, 0.1946], ["H", "1a", 0.8941, 0.7776, 0.4918], ["H", "1a", 0.8789, 0.9509, 0.558], ["H", "1a", 0.8836, 0.3958, 0.5742], ["H", "1a", 0.9233, 0.7952, 0.1604], ["H", "1a", 0.933, 0.1524, 0.8086], ["H", "1a", 0.9677, 0.7188, 0.8716], ["C", "1a", 0.0089, 0.8376, 0.8693], ["C", "1a", 0.0272, 0.4574, 0.6423], ["C", "1a", 0.033, 0.1603, 0.1427], ["C", "1a", 0.0948, 0.0438, 0.1875], ["C", "1a", 0.1154, 0.6179, 0.6846], ["C", "1a", 0.1675, 0.395, 0.7001], ["C", "1a", 0.1913, 0.0945, 0.9033], ["C", "1a", 0.2025, 0.9529, 0.9251], ["C", "1a", 0.2056, 0.0048, 0.4714], ["C", "1a", 0.2273, 0.4494, 0.4153], ["C", "1a", 0.2498, 0.6054, 0.4313], ["C", "1a", 0.2762, 0.6939, 0.1273], ["C", "1a", 0.2816, 0.0081, 0.5972], ["C", "1a", 0.2942, 0.0704, 0.2699], ["C", "1a", 0.3087, 0.6546, 0.7687], ["C", "1a", 0.3374, 0.0542, 0.3982], ["C", "1a", 0.3422, 0.5172, 0.7795], ["C", "1a", 0.4092, 0.4409, 0.486], ["C", "1a", 0.4454, 0.6931, 0.5123], ["C", "1a", 0.4663, 0.127, 0.2362], ["C", "1a", 0.4869, 0.5678, 0.0811], ["C", "1a", 0.4889, 0.0611, 0.6525], ["C", "1a", 0.5165, 0.4962, 0.8582], ["C", "1a", 0.5437, 0.5914, 0.5462], ["C", "1a", 0.5448, 0.103, 0.457], ["C", "1a", 0.557, 0.5654, 0.2062], ["C", "1a", 0.5699, 0.5137, 0.9924], ["C", "1a", 0.6225, 0.1079, 0.5836], ["C", "1a", 0.637, 0.44, 0.8086], ["C", "1a", 0.7124, 0.5131, 0.2462], ["C", "1a", 0.7295, 0.4653, 0.0377], ["C", "1a", 0.7613, 0.9347, 0.0727], ["C", "1a", 0.8022, 0.4643, 0.1636], ["C", "1a", 0.8269, 0.0928, 0.0724], ["C", "1a", 0.8699, 0.8803, 0.4715], ["C", "1a", 0.8776, 0.9075, 0.8119], ["C", "1a", 0.9259, 0.9045, 0.1429], ["C", "1a", 0.9903, 0.0663, 0.8336], ["O", "1a", 0.0091, 0.9585, 0.4111], ["O", "1a", 0.3424, 0.6219, 0.037], ["S", "1a", 0.6812, 0.1602, 0.3531], ["S", "1a", 0.816, 0.4074, 0.9173]], "relaxed_in": "r²SCAN+rVV10", "starting_structure": "a measured one from the Crystallography Open Database"}, "values": {"sites": {"Fe1": {"Vzz_1e21_V_per_m2": 11.8, "asymmetry": 0.08}, "Fe2": {"Vzz_1e21_V_per_m2": 11.9, "asymmetry": 0.05}, "H1": {"Vzz_1e21_V_per_m2": 3.02, "asymmetry": 0.06, "isotope": "2H", "quadrupole_coupling_size_MHz": 0.208, "highest_NQR_line_MHz": 0.16}, "H2": {"Vzz_1e21_V_per_m2": 2.96, "asymmetry": 0.06, "isotope": "2H", "quadrupole_coupling_size_MHz": 0.205, "highest_NQR_line_MHz": 0.157}, "H3": {"Vzz_1e21_V_per_m2": 2.95, "asymmetry": 0.06, "isotope": "2H", "quadrupole_coupling_size_MHz": 0.204, "highest_NQR_line_MHz": 0.156}, "H4": {"Vzz_1e21_V_per_m2": 2.94, "asymmetry": 0.07, "isotope": "2H", "quadrupole_coupling_size_MHz": 0.204, "highest_NQR_line_MHz": 0.156}, "H5": {"Vzz_1e21_V_per_m2": 2.96, "asymmetry": 0.06, "isotope": "2H", "quadrupole_coupling_size_MHz": 0.205, "highest_NQR_line_MHz": 0.156}, "H6": {"Vzz_1e21_V_per_m2": 2.76, "asymmetry": 0.09, "isotope": "2H", "quadrupole_coupling_size_MHz": 0.191, "highest_NQR_line_MHz": 0.147}, "H7": {"Vzz_1e21_V_per_m2": 2.89, "asymmetry": 0.09, "isotope": "2H", "quadrupole_coupling_size_MHz": 0.2, "highest_NQR_line_MHz": 0.155}, "H8": {"Vzz_1e21_V_per_m2": 2.71, "asymmetry": 0.08, "isotope": "2H", "quadrupole_coupling_size_MHz": 0.187, "highest_NQR_line_MHz": 0.144}, "H9": {"Vzz_1e21_V_per_m2": 2.93, "asymmetry": 0.06, "isotope": "2H", "quadrupole_coupling_size_MHz": 0.203, "highest_NQR_line_MHz": 0.155}, "H10": {"Vzz_1e21_V_per_m2": 2.98, "asymmetry": 0.06, "isotope": "2H", "quadrupole_coupling_size_MHz": 0.206, "highest_NQR_line_MHz": 0.158}, "H11": {"Vzz_1e21_V_per_m2": 2.65, "asymmetry": 0.08, "isotope": "2H", "quadrupole_coupling_size_MHz": 0.183, "highest_NQR_line_MHz": 0.141}, "H12": {"Vzz_1e21_V_per_m2": 3.0, "asymmetry": 0.05, "isotope": "2H", "quadrupole_coupling_size_MHz": 0.208, "highest_NQR_line_MHz": 0.159}, "H13": {"Vzz_1e21_V_per_m2": 2.95, "asymmetry": 0.06, "isotope": "2H", "quadrupole_coupling_size_MHz": 0.204, "highest_NQR_line_MHz": 0.156}, "H14": {"Vzz_1e21_V_per_m2": 3.0, "asymmetry": 0.07, "isotope": "2H", "quadrupole_coupling_size_MHz": 0.207, "highest_NQR_line_MHz": 0.159}, "H15": {"Vzz_1e21_V_per_m2": 2.93, "asymmetry": 0.06, "isotope": "2H", "quadrupole_coupling_size_MHz": 0.203, "highest_NQR_line_MHz": 0.155}, "H16": {"Vzz_1e21_V_per_m2": 2.89, "asymmetry": 0.09, "isotope": "2H", "quadrupole_coupling_size_MHz": 0.2, "highest_NQR_line_MHz": 0.155}, "H17": {"Vzz_1e21_V_per_m2": 2.88, "asymmetry": 0.07, "isotope": "2H", "quadrupole_coupling_size_MHz": 0.199, "highest_NQR_line_MHz": 0.152}, "H18": {"Vzz_1e21_V_per_m2": 3.0, "asymmetry": 0.07, "isotope": "2H", "quadrupole_coupling_size_MHz": 0.207, "highest_NQR_line_MHz": 0.159}, "H19": {"Vzz_1e21_V_per_m2": 2.95, "asymmetry": 0.06, "isotope": "2H", "quadrupole_coupling_size_MHz": 0.204, "highest_NQR_line_MHz": 0.156}, "H20": {"Vzz_1e21_V_per_m2": 2.97, "asymmetry": 0.06, "isotope": "2H", "quadrupole_coupling_size_MHz": 0.205, "highest_NQR_line_MHz": 0.157}, "H21": {"Vzz_1e21_V_per_m2": 2.95, "asymmetry": 0.05, "isotope": "2H", "quadrupole_coupling_size_MHz": 0.204, "highest_NQR_line_MHz": 0.155}, "H22": {"Vzz_1e21_V_per_m2": 2.89, "asymmetry": 0.06, "isotope": "2H", "quadrupole_coupling_size_MHz": 0.199, "highest_NQR_line_MHz": 0.153}, "H23": {"Vzz_1e21_V_per_m2": 2.8, "asymmetry": 0.08, "isotope": "2H", "quadrupole_coupling_size_MHz": 0.194, "highest_NQR_line_MHz": 0.149}, "H24": {"Vzz_1e21_V_per_m2": 2.95, "asymmetry": 0.09, "isotope": "2H", "quadrupole_coupling_size_MHz": 0.204, "highest_NQR_line_MHz": 0.157}, "H25": {"Vzz_1e21_V_per_m2": 2.96, "asymmetry": 0.07, "isotope": "2H", "quadrupole_coupling_size_MHz": 0.204, "highest_NQR_line_MHz": 0.157}, "H26": {"Vzz_1e21_V_per_m2": 2.93, "asymmetry": 0.08, "isotope": "2H", "quadrupole_coupling_size_MHz": 0.202, "highest_NQR_line_MHz": 0.156}, "H27": {"Vzz_1e21_V_per_m2": 2.72, "asymmetry": 0.08, "isotope": "2H", "quadrupole_coupling_size_MHz": 0.188, "highest_NQR_line_MHz": 0.145}, "H28": {"Vzz_1e21_V_per_m2": 2.69, "asymmetry": 0.08, "isotope": "2H", "quadrupole_coupling_size_MHz": 0.186, "highest_NQR_line_MHz": 0.143}, "H29": {"Vzz_1e21_V_per_m2": 2.96, "asymmetry": 0.07, "isotope": "2H", "quadrupole_coupling_size_MHz": 0.205, "highest_NQR_line_MHz": 0.157}, "H30": {"Vzz_1e21_V_per_m2": 2.96, "asymmetry": 0.06, "isotope": "2H", "quadrupole_coupling_size_MHz": 0.204, "highest_NQR_line_MHz": 0.156}, "H31": {"Vzz_1e21_V_per_m2": 3.01, "asymmetry": 0.06, "isotope": "2H", "quadrupole_coupling_size_MHz": 0.208, "highest_NQR_line_MHz": 0.159}, "H32": {"Vzz_1e21_V_per_m2": 2.94, "asymmetry": 0.06, "isotope": "2H", "quadrupole_coupling_size_MHz": 0.203, "highest_NQR_line_MHz": 0.155}, "C1": {"Vzz_1e21_V_per_m2": 1.86, "asymmetry": 0.37}, "C2": {"Vzz_1e21_V_per_m2": 1.73, "asymmetry": 0.25}, "C3": {"Vzz_1e21_V_per_m2": 1.58, "asymmetry": 0.31}, "C4": {"Vzz_1e21_V_per_m2": 1.54, "asymmetry": 0.31}, "C5": {"Vzz_1e21_V_per_m2": 1.79, "asymmetry": 0.23}, "C6": {"Vzz_1e21_V_per_m2": 1.61, "asymmetry": 0.33}, "C7": {"Vzz_1e21_V_per_m2": 1.8, "asymmetry": 0.27}, "C8": {"Vzz_1e21_V_per_m2": 1.75, "asymmetry": 0.21}, "C9": {"Vzz_1e21_V_per_m2": -3.23, "asymmetry": 0.14}, "C10": {"Vzz_1e21_V_per_m2": 1.83, "asymmetry": 0.32}, "C11": {"Vzz_1e21_V_per_m2": 1.74, "asymmetry": 0.23}, "C12": {"Vzz_1e21_V_per_m2": 4.52, "asymmetry": 0.1}, "C13": {"Vzz_1e21_V_per_m2": 1.65, "asymmetry": 0.2}, "C14": {"Vzz_1e21_V_per_m2": 1.5, "asymmetry": 0.5}, "C15": {"Vzz_1e21_V_per_m2": 1.7, "asymmetry": 0.23}, "C16": {"Vzz_1e21_V_per_m2": 1.4, "asymmetry": 0.19}, "C17": {"Vzz_1e21_V_per_m2": 1.55, "asymmetry": 0.26}, "C18": {"Vzz_1e21_V_per_m2": 1.91, "asymmetry": 0.31}, "C19": {"Vzz_1e21_V_per_m2": 1.9, "asymmetry": 0.41}, "C20": {"Vzz_1e21_V_per_m2": -2.23, "asymmetry": 0.24}, "C21": {"Vzz_1e21_V_per_m2": -3.21, "asymmetry": 0.18}, "C22": {"Vzz_1e21_V_per_m2": 2.73, "asymmetry": 0.11}, "C23": {"Vzz_1e21_V_per_m2": 1.48, "asymmetry": 0.52}, "C24": {"Vzz_1e21_V_per_m2": 1.73, "asymmetry": 0.2}, "C25": {"Vzz_1e21_V_per_m2": -2.37, "asymmetry": 0.07}, "C26": {"Vzz_1e21_V_per_m2": 1.75, "asymmetry": 0.25}, "C27": {"Vzz_1e21_V_per_m2": 1.35, "asymmetry": 0.19}, "C28": {"Vzz_1e21_V_per_m2": 1.69, "asymmetry": 0.42}, "C29": {"Vzz_1e21_V_per_m2": -2.25, "asymmetry": 0.23}, "C30": {"Vzz_1e21_V_per_m2": 2.8, "asymmetry": 0.11}, "C31": {"Vzz_1e21_V_per_m2": -2.39, "asymmetry": 0.03}, "C32": {"Vzz_1e21_V_per_m2": 1.91, "asymmetry": 0.26}, "C33": {"Vzz_1e21_V_per_m2": 1.75, "asymmetry": 0.43}, "C34": {"Vzz_1e21_V_per_m2": 1.76, "asymmetry": 0.25}, "C35": {"Vzz_1e21_V_per_m2": 4.37, "asymmetry": 0.11}, "C36": {"Vzz_1e21_V_per_m2": 1.74, "asymmetry": 0.29}, "C37": {"Vzz_1e21_V_per_m2": 1.86, "asymmetry": 0.3}, "C38": {"Vzz_1e21_V_per_m2": 1.71, "asymmetry": 0.27}, "O1": {"Vzz_1e21_V_per_m2": 17.5, "asymmetry": 0.63, "Vzz_axis": "at 31° to its shortest bond (to C)", "isotope": "17O", "quadrupole_coupling_size_MHz": 10.9, "highest_NQR_line_MHz": 3.06}, "O2": {"Vzz_1e21_V_per_m2": 17.4, "asymmetry": 0.64, "Vzz_axis": "at 32° to its shortest bond (to C)", "isotope": "17O", "quadrupole_coupling_size_MHz": 10.8, "highest_NQR_line_MHz": 3.02}, "S1": {"Vzz_1e21_V_per_m2": 17.2, "asymmetry": 0.73, "isotope": "33S", "quadrupole_coupling_size_MHz": 28.8, "highest_NQR_line_MHz": 15.6}, "S2": {"Vzz_1e21_V_per_m2": 17.0, "asymmetry": 0.74, "isotope": "33S", "quadrupole_coupling_size_MHz": 28.6, "highest_NQR_line_MHz": 15.5}}}, "ground_state": {"method": "r²SCAN+rVV10", "program": "dft", "energy_above_hull_meV_per_atom": 226, "magnetic_order": "none"}, "notes_on_the_results": {"notes": ["By Löwdin's projections, O1's p orbital along the axis of Vzz holds 1.25 electrons, and the two across it 1.72 each on average; O2's p orbital along the axis of Vzz holds 1.25 electrons, and the two across it 1.72 each on average. These counts move charge from anions to cations, so they compare only between sites with like neighbours, and to about 0.03 electron. In our tests such counts followed large changes of a gradient, but not always those of about 10%."]}, "run_times": {"this_property": ["r²SCAN+rVV10 single point with electric field gradients (76 atoms, 60 k-points): 85 s on 16 vCPUs (Intel Xeon).", "r²SCAN+rVV10 single point (76 atoms, 60 k-points): 2.5 min on 16 vCPUs (Intel Xeon).", "Together these used 63 vCPU-minutes."]}}